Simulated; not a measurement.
{"formula": "Co2N", "space_group": "Pnnm", "property": "optical response and colour of a metal", "method": {"name": "r²SCAN", "program": "dft", "known_error": "In our tests on 21 metals, its reflectance near 633 nm missed the measured one by 4 percentage points in the median, but by 19 to 28 in copper, TiN and AuAl₂, and in an earlier test by 38 in VN."}, "notes": ["The spectrum is that of independent particles, without local fields or spin–orbit coupling. The free electrons' damping isn't calculated, but taken as 0.1 eV. The transitions between bands are smeared by 0.1 eV, and their lifetimes, which would smooth peaks and dips, are left out.", "A reflectance is a flat surface's at normal incidence, and the colour is that of its mirror reflection in daylight. They and ε are means over polarisations. The film is free-standing and has that mean ε, and the sunlight is AM1.5G. The sphere is far smaller than the wavelength, and a value for a range is a mean over photon energy.", "These are the figures of the magnetic order that is given, and can change much with that order. The plasma energy and colour can be far off if the moments are false. Its magnetic order, with its orbitals, has less symmetry than the structure, and so adds to any difference between polarisations. Domains, or warmth, would average that part out.", "The remaining notes are on the crystal's structure and ground state.", "r²SCAN can give a metal moments that are too large, or that the real one lacks, and can choose the wrong order.", "r²SCAN puts the magnetic metals Cr, Fe and Co too low in energy beside many of their compounds, so this crystal's energy above the hull may be too high."], "caution": "Some of these results are doubtful; see the notes after them.", "structure": {"cell": {"a": 4.297, "b": 4.576, "c": 2.796}, "sites": [["Co", "4g", 0.2603, 0.3274, 0], ["N", "2a", 0, 0, 0]], "relaxed_in": "r²SCAN", "starting_structure": "a measured one from the Crystallography Open Database"}, "values": {"unscreened_plasma_energy_of_free_electrons_eV": null, "polarisation_of_plasmon_and_onset": "none, as they are those of the mean ε", "lowest_plasmon_eV": null, "interband_onset_eV": null, "reflectance_percent": {"450 nm": 56, "550 nm": 60, "633 nm": 62, "650 nm": 62}, "permittivity_at_633_nm": {"ε1": -4.7, "ε2": 27}, "interband_ε2": {"0.5 eV": 91, "0.75 eV": 60, "1 eV": 48, "1.25 eV": 43, "1.5 eV": 37, "2 eV": 26, "3 eV": 12, "5 eV": 8.7}, "plasmonic_quality_−ε1/ε2_at_633_nm": 0.17, "colour_CIELAB": {"L*": 82, "a*": 0, "b*": 4, "C*": 4}, "sunlight_absorbed_by_an_opaque_piece_percent": 39, "daylight_through_a_10_nm_film_percent": 19, "width_of_hyperbolic_range_eV": 0.0, "absorption_of_a_small_sphere_in_water_um2_per_um3": {"400 to 700 nm": 15, "700 to 1350 nm": 3.5}, "mean_interband_ε2_from_800_to_2500_nm": 53}, "ground_state": {"method": "r²SCAN", "program": "dft", "energy_above_hull_meV_per_atom": 197, "magnetic_order": "antiferromagnetic"}, "notes_on_the_results": {"notes": ["In this method it is a semimetal, whose few free carriers depend on how the Fermi level is smeared. Their plasma energy comes out about 0.6 eV (0.6 along a, 0.5 along b and 0.7 along c), which is too rough to count as a value, and the plasmon gets none either.", "Up to 8 eV, the mean ε₂ of the transitions between bands has a local peak of 99 at 0.4 eV. It is already over 1 at 0.3 eV, the lowest energy that is looked at, so no onset is given.", "At 633 nm, depending on the polarisation, it reflects 62% along a, 60% along b and 63% along c, a contrast of 4 points by the unrounded values.", "The absorption of a small sphere of it in water has no strong, clear peak between 0.5 and 5 eV, but rises to 62 μm² per μm³ by 5 eV. The sphere's plasmon needs ε₁ near −3.5 and a small ε₂.", "From 3.92 eV to 4.76 eV, ε₁ is negative for one polarisation and positive for another, and that is the widest of several such stretches. But to count as hyperbolic it has to be larger in size than ε₂ in both, and no such range is 0.05 eV wide. Within that stretch it comes nearest at 4.64 eV, where ε is −2.7 + 10i along a, −2.4 + 9.2i along b and 1.3 + 9.2i along c.", "The remaining notes are on the crystal's structure and ground state.", "In its magnetic order, a distortion shifts atoms by up to 0.01 Å, which is averaged out in the structure that is given."]}, "run_times": {"this_property": ["r²SCAN single point with independent-particle optics (12 atoms, 864 k-points, 79 empty bands, spin-polarised): 28 min on 16 vCPUs (Intel Xeon)."]}}